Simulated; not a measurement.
{"formula": "LiBi2InO6", "space_group": "R3", "property": "relaxed structure and formation energy", "method": {"name": "r²SCAN", "program": "dft", "known_error": "On oxides and halides in our tests, it missed measured formation enthalpies by 0.07 eV per atom and volumes by 1% on average. Its competing phases and elements may have used any of our builds. Put on one zero, their energies agreed within 0.13 meV per atom in nine of ten, but about one magnetic run in fifty ended in another state."}, "notes": ["A learned potential took the relaxation's first steps, and DFT finished it. No distortion of lower symmetry was looked for, except any that an order of spins or orbitals brings, so the crystal may be unstable against one.", "The values with spin–orbit coupling rest on a further run, with no atom moved. All the others leave it out. In our tests on four compounds of Pb, formation energies lay 0.12 eV per atom below measured enthalpies on average without the coupling, and 0.03 below with it.", "The hull is built from a list of measured and predicted phases of these elements, in the same method. Most of those were relaxed by a learned potential and then loosely by DFT, which in a few left the potential's cell as it was.", "Without spin–orbit coupling, which lowers free atoms of Tl, Pb, Bi and Po, the cohesive energy is too high.", "A label such as Bi1 counts that element's sites, in the structure's order.", "The formation energy is relative to bcc Li, rhombohedral Bi, tetragonal In and O₂ molecules.", "Our list of phases has no other structure of this formula, so none was compared.", "The gap of an oxide of Zn, Cd, In or tetravalent Sn in r²SCAN is often half the real one."], "structure": {"cell": {"a": 5.592, "c": 14.928}, "sites": [["Li", "3a", 0, 0, 0], ["Bi", "3a", 0, 0, 0.2285], ["Bi", "3a", 0, 0, 0.7184], ["In", "3a", 0, 0, 0.5114], ["O", "9b", 0.014, 0.6748, 0.7845], ["O", "9b", 0.0217, 0.2946, 0.6208]], "relaxed_in": "r²SCAN", "before_relaxation": {"source": "a calculated one from the Alexandria database", "space_group": "R3", "cell": {"a": 5.669, "c": 15.145}, "sites": [["Li", "3a", 0, 0, 0], ["Bi", "3a", 0, 0, 0.2263], ["Bi", "3a", 0, 0, 0.7184], ["In", "3a", 0, 0, 0.5118], ["O", "9b", 0.0172, 0.6731, 0.7851], ["O", "9b", 0.0183, 0.2945, 0.6202]]}}, "values": {"formation_energy_eV_per_atom": -1.394, "energy_above_hull_meV_per_atom": 69, "cohesive_energy_eV_per_atom": 3.95, "band_gap_eV": 1.29, "gap_is_direct": false, "least_direct_gap_eV": 1.5, "density_g_per_cm3": 7.83, "volume_Å3_per_atom": 13.48, "magnetic_order": "none", "formation_energy_with_spin_orbit_eV_per_atom": -1.297, "band_gap_with_spin_orbit_eV": 1.25, "least_direct_gap_with_spin_orbit_eV": 1.48, "dimensions_of_bonding": 3, "is_polar": true, "nearest_neighbours_Å": {"Li–O": 2.05, "Bi–O": 2.1, "In–O": 2.13}, "neighbours": {"Li": "6 O (3 at 2.05 and 3 at 2.52 Å) [LiO₆ octahedron, uneven bonds, angles 77 to 109°]", "Bi1": "6 O (3 at 2.28 and 3 at 2.45 Å) [BiO₆ octahedron, angles 80 to 106°]", "Bi2": "6 O (3 at 2.10 and 3 at 2.16 Å) [BiO₆ octahedron, angles 79 to 100°]", "In": "6 O (3 at 2.13 and 3 at 2.28 Å) [InO₆ octahedron, angles 74 to 103°]", "O1": "2 Bi at 2.10 and 2.45 Å, 1 In at 2.13 Å and 1 Li at 2.52 Å", "O2": "1 Li at 2.05 Å, 2 Bi at 2.16 and 2.28 Å and 1 In at 2.28 Å"}, "shortest_distances_of_other_pairs_Å": {"Bi–In": 3.09, "Li–Bi": 3.32, "Li–In": 3.97, "Bi–Bi": 3.99}, "lowest_mixture_of_other_formulas": [{"formula": "Bi3InO7", "space_group": "Ima2", "share_of_atoms": 0.55, "formation_energy_eV_per_atom": -1.325, "structure_is_from": "our own calculations"}, {"formula": "Li3BiO4", "space_group": "P4_2/mnm", "share_of_atoms": 0.2, "formation_energy_eV_per_atom": -1.675, "structure_is_from": "the Materials Project"}, {"formula": "In2O3", "space_group": "Ia-3", "share_of_atoms": 0.125, "formation_energy_eV_per_atom": -1.851, "structure_is_from": "the Materials Project"}, {"formula": "LiBiO3", "space_group": "Pccn", "share_of_atoms": 0.125, "formation_energy_eV_per_atom": -1.342, "structure_is_from": "the Materials Project"}], "energy_above_that_mixture_meV_per_atom": 69}, "notes_on_the_results": {"notes": ["Through its 6 O, Li shares a face with 1 Bi, edges with 3 Bi, and corners with 3 Bi and 6 In. Through its 6 O, Bi1 shares a face with 1 Li, edges with 3 In, and corners with 3 Li and 6 Bi (Bi–O–Bi 128 to 132°). Through its 6 O, Bi2 shares a face with 1 In, edges with 3 Li, and corners with 6 Bi (Bi–O–Bi 128 to 132°) and 3 In. Through its 6 O, In shares a face with 1 Bi, edges with 3 Bi, and corners with 6 Li and 3 Bi.", "No moments survive from a start with parallel spins.", "The band gap is indirect, from a point near k = (0.02, 0.32, 1.35) to the zone-boundary point k = (0.5, 0, 0.5). The least direct gap lies at the zone-boundary point k = (0, 0, 1.5). Here k is in the reciprocal axes of the conventional cell."]}, "run_times": {"relaxation_and_ground_state": ["The learned potential PET-MAD, first guess at the structure, which DFT may not use (10 atoms): 10 s on 4 vCPUs (Intel Xeon).", "r²SCAN single point, 3 runs (10 atoms): from 13 s (4×4×4 k-mesh, spin-polarised) to 23 s (7×7×7 k-mesh) on 4 vCPUs (Intel Xeon), summing to 49 s.", "r²SCAN relaxation (10 atoms, 4×4×4 k-mesh, 8 steps): 21 s on 4 vCPUs (Intel Xeon).", "r²SCAN single point with band energies, 3 runs (10 atoms, 4×4×4 k-mesh): from 11 s (bands at 19 k-points) to 35 s (bands at 90 k-points) on 4 vCPUs (Intel Xeon), summing to 63 s.", "r²SCAN+SOC single point with band energies (10 atoms, 4×4×4 k-mesh, bands at 9 k-points): 25 s on 4 vCPUs (Intel Xeon).", "Together these used 11 vCPU-minutes."]}}